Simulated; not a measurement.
{"formula": "CuOsF6", "space_group": "P-1", "property": "altermagnetism and spin splitting", "method": {"name": "r²SCAN+U (U = 3 eV on Cu)", "program": "dft", "known_error": "Its classing of a given order agreed with a second analysis for all 137 antiferromagnets in our tests, so it is as sure as the calculated order and structure."}, "notes": ["These values belong to the calculated collinear order, which may well not be the real one, and another order would have others.", "The values leave out spin–orbit coupling.", "The remaining notes are on the crystal's structure and ground state.", "The magnetic orders were compared without spin–orbit coupling, which is strong on Os, and can change which is lowest.", "r²SCAN+U can choose the wrong magnetic order, or give one to a crystal that really has none.", "With a U, an order of the d orbitals can distort a crystal far more than it really does."], "caution": "The crystal's structure or ground state is in some doubt; see the notes after the results.", "values": {"is_altermagnet": false, "largest_spin_moment_within_a_sphere_μB": 1.05}, "structure": {"cell": {"a": 4.915, "b": 4.983, "c": 5.343, "alpha": 115.26, "beta": 90.26, "gamma": 118.19}, "sites": [["Cu", "1a", 0, 0, 0], ["Os", "1f", 0.5, 0, 0.5], ["F", "2i", 0.108, 0.8662, 0.2606], ["F", "2i", 0.2568, 0.8535, 0.7542], ["F", "2i", 0.4198, 0.5454, 0.2665]], "relaxed_in": "r²SCAN+U (U = 3 eV on Cu)", "starting_structure": "a calculated one, made by putting other elements into a structure from the Materials Project or the Crystallography Open Database and relaxing it with the learned potential PET-OMat"}, "ground_state": {"method": "r²SCAN+U", "program": "dft", "energy_above_hull_meV_per_atom": 24, "magnetic_order": "antiferromagnetic", "kind_of_order_is_decided_in_this_method": false}, "notes_on_the_results": {"notes": ["In the calculated order, spins are parallel out to 3.62 Å, and opposed in all of the Cu–Os pairs at 3.64 Å and in none at 3.88 Å. The real crystal's pattern can be another.", "It isn't an altermagnet, since a translation takes one spin's atoms to the other's, which makes the two spins' bands the same at every k-point. None of the orders that were searched is one.", "The remaining notes are on the crystal's structure and ground state.", "The crystal's relaxation began in space group R-3 with 8 atoms in the primitive cell, and didn't keep that symmetry.", "The magnetic order is undecided, since the lowest states are too close to rank with confidence.", "The gap depends on the order: in r²SCAN+U and on the same k-points, another state, with a net moment of 3.0 μB per formula unit, has no gap.", "The crystal has moments on Os, which has no U, and in our tests on such compounds the gap in r²SCAN+U was typically a third of HSE06's."]}}